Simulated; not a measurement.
{"material": "amorphous SiO₂/largely crystalline HfO₂ with an oxide layer of 75% Nb and 25% Ga", "family": "dipole layers between amorphous silica and largely crystalline hafnia", "design": {"dopant": "Ga", "codopant": "Nb", "share": 75}, "added_cations_1e14_per_cm2": {"Ga": 1.81, "Nb": 5.44}, "method": "Learned potentials made this structure. NEP89 quenched the two films, and PET-MAD relaxed them, and then, with every mass set to 25 u, melted the middle of the stack at 5000 K, held it at 3200 K for 4.5 ps, cooled it to 1400 K in 9 ps and then to 100 K, and relaxed it. r²SCAN at 500 eV (PAW, Γ point, dipole correction) then relaxed it for up to 12 steps, towards 0.12 eV/Å. Atoms tagged 0 stayed where the potentials put them, and those tagged 2 moved as one body. The undoped stacks' and crystalline oxides' values were calculated beforehand in the DFT code, with the same PAW files. A threshold shift is the vacuum step of a blank, which is the same stack with a layer of HfO₂, less this stack's.", "check_against_measurements": "This method missed its check: for six elements, differences between mean shifts were 0.32 V off, where 0.25 was allowed and predicting no change gives 0.44. That supports a large change's direction, and not its size. The other quantities are unchecked. No measured shift was compared for Ga. No measured shift was compared for Nb.", "limits": "There is no silicon channel, gate metal or fixed charge, and the layer was put at the interface by hand. The potentials have no explicit long-range electrostatics. PET-MAD's energies favour large dipoles more than r²SCAN's do, so it probably exaggerates differences between layers. The slab's free faces can set its gap. The melt's height is fixed by an assumed volume for each oxide, which the added thickness mostly repeats.", "note": "This is one small glass. Its step scatters from glass to glass by 0.6 to 1.2 V, depending on the layer, so only the mean of many is a prediction. A state's shares are as the DFT code divides it among the atoms, and another division would give other shares.", "zero_of_the_shifts": "The blank only adds HfO₂ to HfO₂, which should shift nothing, yet its vacuum step lies 0.26 ± 0.05 V from that of the stack with no layer, for an unknown cause. So the zero of these shifts is unsure by about that much, and those from the blank were mostly more negative than the measured ones. This layer's mean shift is negative from the blank and positive from the stack with no layer, so the calculation doesn't show which way it moves a threshold.", "threshold_shift_of_all_cells_V": {"mean": -0.053, "standard_error": 0.064, "cells": 125, "mean_from_the_stack_with_no_layer": 0.201}, "left_out_of_the_mean_because": "the gap was under 0.2 eV", "r2SCAN": {"vacuum_step_hafnia_less_silica_eV": -3.184, "slab_gap_eV": 0.052, "highest_filled_state_shares": {"O": 0.92, "Si": 0.06, "Hf": 0.0, "Nb": 0.02, "Ga": 0.0}, "lowest_empty_state_shares": {"O": 0.33, "Si": 0.01, "Hf": 0.03, "Nb": 0.62, "Ga": 0.0}, "threshold_shift_V": 1.362, "largest_force_left_eV_per_angstrom": 0.08, "dopants": {"Ga": {"effective_coordination_number": 3.79, "oxygen_bond_angstrom": 1.83, "share_of_its_oxygens_on_Si": 0.62, "share_of_its_oxygens_on_Hf": 0.38}, "Nb": {"effective_coordination_number": 5.03, "oxygen_bond_angstrom": 1.948, "share_of_its_oxygens_on_Si": 0.22, "share_of_its_oxygens_on_Hf": 0.56}}, "Si_O_Si_bridges": 41, "oxygens_on_one_Si": 14, "O_O_bonds": 0}, "structure_from_the_learned_potentials": {"cell_angstrom": [10.5, 10.5, 29.0], "elements": "O O Si O O O O O O Si Si Si Si O O Si O Si O O O Si Si O O Si O O Si O O O O Si O Si Si O O Si O O O O O O O O Si O O O Si O O O O Si Si Si Si O Si Si O O O O O Si O O Hf O O Hf O Hf Hf O O O Hf Hf O O Hf O Hf O Hf O O O Hf O Hf O O O O O Hf O O O O O O O O O O O O O O O O Hf O O Hf Hf O O O Hf O O Hf Hf O O O Hf O O Hf Hf O Hf Hf Hf O O Nb O O O O Nb O O Ga O Ga Nb Nb Nb O Nb O O O O O O O O", "tags": "11001001010010001110111011101010100111100110100101100101011000010011101021212121212121112222221211111221222211121111211111121122221122221221212211111111111111111111111111", "positions_angstrom": [[7.74, 5.961, 15.542], [4.275, 8.256, 9.69], [0.344, 5.976, 5.993], [9.718, 9.804, 5.181], [5.077, 2.176, 10.207], [4.152, 6.838, 7.68], [7.251, 0.693, 5.066], [8.848, 4.659, 10.87], [0.529, 8.757, 7.3], [5.299, 0.634, 10.487], [0.458, 9.596, 8.672], [3.5, 6.407, 6.252], [5.547, 5.369, 11.742], [6.832, 5.11, 6.543], [0.654, 3.058, 7.724], [5.507, 4.121, 6.411], [6.5, 10.45, 9.576], [9.412, 8.699, 11.098], [7.749, 5.817, 8.813], [6.113, 8.684, 7.685], [1.786, 2.314, 10.103], [5.615, 3.468, 9.452], [8.079, 6.003, 10.385], [4.323, 5.068, 5.796], [0.197, 8.436, 12.097], [0.131, 7.461, 13.397], [2.889, 1.163, 16.433], [5.189, 3.599, 7.919], [0.629, 2.111, 9.064], [5.562, 2.706, 5.539], [6.753, 6.354, 11.278], [8.28, 10.356, 7.269], [5.52, 0.442, 12.117], [6.818, 10.139, 7.952], [4.544, 0.043, 5.149], [10.448, 0.949, 15.289], [5.287, 1.121, 13.558], [3.783, 0.12, 10.251], [9.719, 9.494, 9.729], [5.759, 1.071, 5.702], [3.595, 9.379, 7.3], [6.225, 4.299, 12.77], [7.218, 3.261, 9.466], [9.48, 6.137, 6.922], [3.145, 8.733, 11.969], [8.721, 3.647, 7.273], [3.735, 7.748, 5.29], [1.712, 9.064, 9.626], [0.486, 8.895, 5.666], [9.653, 2.291, 9.795], [9.026, 7.252, 10.555], [1.92, 6.02, 6.47], [4.563, 8.34, 8.104], [7.94, 2.429, 11.836], [1.916, 9.595, 5.221], [5.051, 4.688, 10.366], [0.292, 7.362, 5.096], [3.124, 9.177, 10.363], [7.346, 3.166, 13.154], [8.717, 0.44, 5.797], [3.476, 9.358, 5.671], [0.119, 4.393, 5.514], [10.071, 3.192, 6.508], [8.48, 3.122, 10.465], [9.642, 1.796, 5.796], [0.574, 0.648, 8.296], [1.677, 7.168, 13.899], [9.668, 8.267, 14.485], [2.252, 8.083, 18.816], [8.234, 5.179, 7.41], [8.269, 9.412, 12.022], [5.866, 0.78, 7.299], [6.678, 5.856, 22.408], [5.248, 0.034, 14.754], [4.929, 6.969, 22.117], [6.582, 1.991, 17.702], [6.677, 4.483, 23.88], [5.133, 10.024, 19.221], [1.431, 3.192, 23.508], [7.344, 8.954, 15.356], [3.18, 4.483, 23.879], [10.204, 8.25, 19.918], [8.429, 8.442, 23.504], [4.864, 4.253, 19.9], [1.432, 9.697, 21.921], [0.23, 7.863, 17.07], [8.206, 4.083, 19.86], [10.124, 5.609, 20.281], [3.178, 5.856, 22.405], [3.178, 9.733, 23.88], [10.179, 0.609, 22.404], [10.179, 4.485, 23.881], [3.179, 2.042, 23.934], [6.679, 7.292, 23.933], [1.369, 9.458, 19.892], [1.43, 4.447, 21.924], [9.139, 9.034, 16.444], [10.061, 3.106, 20.05], [10.315, 1.992, 16.483], [5.256, 8.117, 19.536], [10.491, 5.284, 15.857], [8.427, 4.447, 21.925], [8.429, 3.192, 23.507], [1.293, 2.682, 18.458], [10.179, 2.044, 23.932], [3.178, 7.292, 23.93], [4.929, 1.72, 22.117], [10.179, 7.295, 23.932], [3.202, 0.226, 19.988], [2.803, 3.591, 16.744], [9.031, 10.448, 17.934], [8.427, 9.697, 21.92], [1.06, 1.589, 14.275], [10.142, 0.312, 20.216], [3.248, 8.857, 15.082], [1.422, 0.098, 18.219], [8.428, 6.971, 22.116], [3.161, 3.1, 19.813], [8.297, 5.382, 18.213], [10.082, 1.652, 18.473], [4.964, 5.236, 18.173], [3.273, 5.739, 20.159], [1.324, 4.216, 19.843], [6.679, 0.606, 22.407], [2.773, 6.756, 16.603], [6.44, 2.991, 19.565], [10.178, 9.735, 23.873], [1.43, 8.442, 23.504], [4.929, 9.694, 21.923], [1.43, 1.724, 22.117], [8.542, 9.501, 19.685], [9.943, 6.699, 18.572], [4.93, 4.445, 21.922], [6.68, 2.042, 23.933], [6.68, 9.733, 23.879], [4.93, 8.44, 23.506], [0.541, 10.017, 15.86], [8.429, 1.723, 22.116], [3.179, 0.606, 22.408], [2.048, 8.913, 16.718], [1.429, 6.972, 22.115], [4.042, 7.039, 18.463], [10.178, 5.857, 22.408], [4.93, 3.191, 23.506], [8.997, 0.389, 14.812], [4.283, 6.143, 12.482], [6.751, 5.534, 16.992], [4.054, 9.157, 17.435], [8.377, 2.604, 18.264], [6.844, 0.119, 20.125], [4.712, 1.617, 18.391], [3.507, 7.636, 13.407], [5.232, 7.853, 14.226], [9.872, 6.081, 13.16], [8.312, 9.465, 13.789], [8.518, 3.621, 14.127], [9.171, 5.202, 14.555], [1.783, 5.177, 16.262], [5.329, 8.978, 15.798], [2.834, 1.607, 18.332], [6.529, 2.034, 13.98], [2.578, 2.482, 14.987], [1.081, 5.357, 18.189], [3.915, 2.011, 13.772], [5.667, 7.195, 16.874], [6.385, 3.704, 16.639], [6.664, 5.404, 20.369], [2.143, 4.269, 14.533], [6.268, 10.431, 17.452], [8.357, 8.051, 18.162]]}, "structure_after_r2SCAN": {"cell_angstrom": [10.5, 10.5, 29.0], "elements": "O O Si O O O O O O Si Si Si Si O O Si O Si O O O Si Si O O Si O O Si O O O O Si O Si Si O O Si O O O O O O O O Si O O O Si O O O O Si Si Si Si O Si Si O O O O O Si O O Hf O O Hf O Hf Hf O O O Hf Hf O O Hf O Hf O Hf O O O Hf O Hf O O O O O Hf O O O O O O O O O O O O O O O O Hf O O Hf Hf O O O Hf O O Hf Hf O O O Hf O O Hf Hf O Hf Hf Hf O O Nb O O O O Nb O O Ga O Ga Nb Nb Nb O Nb O O O O O O O O", "tags": "11001001010010001110111011101010100111100110100101100101011000010011101021212121212121112222221211111221222211121111211111121122221122221221212211111111111111111111111111", "positions_angstrom": [[7.811, 5.783, 15.177], [4.291, 8.263, 9.686], [0.344, 5.976, 5.993], [9.718, 9.804, 5.181], [5.11, 2.157, 10.247], [4.152, 6.838, 7.68], [7.251, 0.693, 5.066], [8.841, 4.488, 10.867], [0.529, 8.757, 7.3], [5.339, 0.611, 10.512], [0.458, 9.596, 8.672], [3.5, 6.407, 6.252], [5.761, 5.287, 11.762], [6.832, 5.11, 6.543], [0.654, 3.058, 7.724], [5.507, 4.121, 6.411], [6.513, 10.434, 9.578], [9.534, 8.506, 10.987], [7.751, 5.752, 8.84], [6.113, 8.684, 7.685], [1.878, 2.318, 10.071], [5.672, 3.403, 9.425], [8.2, 5.884, 10.378], [4.323, 5.068, 5.796], [0.336, 8.34, 12.003], [0.317, 7.296, 13.245], [3.048, 1.252, 16.18], [5.189, 3.599, 7.919], [0.727, 2.107, 9.065], [5.562, 2.706, 5.539], [6.952, 6.315, 11.351], [8.28, 10.356, 7.269], [5.635, 0.386, 12.138], [6.818, 10.139, 7.952], [4.544, 0.043, 5.149], [10.678, 0.737, 14.938], [5.432, 1.12, 13.549], [3.814, 0.105, 10.357], [9.705, 9.386, 9.668], [5.759, 1.071, 5.702], [3.595, 9.379, 7.3], [6.432, 4.206, 12.785], [7.259, 3.108, 9.378], [9.48, 6.137, 6.922], [3.142, 8.616, 11.921], [8.721, 3.647, 7.273], [3.735, 7.748, 5.29], [1.722, 9.076, 9.627], [0.486, 8.895, 5.666], [9.717, 2.191, 9.766], [9.302, 7.019, 10.473], [1.92, 6.02, 6.47], [4.563, 8.34, 8.104], [7.963, 2.238, 11.743], [1.916, 9.595, 5.221], [5.254, 4.655, 10.381], [0.292, 7.362, 5.096], [3.135, 9.176, 10.343], [7.535, 3.026, 13.08], [8.717, 0.44, 5.797], [3.476, 9.358, 5.671], [0.119, 4.393, 5.514], [10.071, 3.192, 6.508], [8.511, 2.964, 10.383], [9.642, 1.796, 5.796], [0.574, 0.648, 8.296], [1.814, 7.041, 13.932], [9.752, 8.016, 14.292], [2.486, 7.842, 18.566], [8.234, 5.179, 7.41], [8.305, 9.127, 11.848], [5.866, 0.78, 7.299], [6.91, 5.552, 22.062], [5.348, 0.114, 14.821], [5.161, 6.666, 21.771], [6.808, 1.727, 17.346], [6.909, 4.179, 23.534], [5.328, 9.752, 19.035], [1.663, 2.888, 23.162], [7.502, 8.856, 15.154], [3.412, 4.179, 23.532], [10.382, 7.99, 19.551], [8.662, 8.139, 23.158], [5.137, 4.013, 19.552], [1.664, 9.394, 21.575], [0.48, 7.725, 16.809], [8.465, 3.815, 19.482], [10.338, 5.351, 19.905], [3.41, 5.552, 22.059], [3.411, 9.429, 23.534], [10.411, 0.306, 22.058], [10.411, 4.182, 23.534], [3.412, 1.738, 23.588], [6.912, 6.988, 23.586], [1.53, 9.185, 19.574], [1.663, 4.143, 21.578], [9.361, 8.852, 16.157], [10.331, 2.88, 19.663], [10.596, 1.793, 16.137], [5.484, 7.837, 19.226], [10.471, 5.28, 15.819], [8.66, 4.144, 21.579], [8.662, 2.888, 23.161], [1.592, 2.517, 18.074], [10.411, 1.74, 23.586], [3.41, 6.988, 23.584], [5.161, 1.417, 21.771], [10.411, 6.991, 23.586], [3.401, -0.035, 19.757], [2.916, 3.748, 16.257], [9.299, 10.243, 17.636], [8.66, 9.393, 21.574], [1.275, 1.364, 13.913], [10.36, 0.07, 19.892], [3.492, 8.811, 14.892], [1.652, -0.126, 17.918], [8.661, 6.668, 21.77], [3.447, 2.83, 19.468], [8.471, 5.134, 17.863], [10.368, 1.45, 18.123], [5.161, 5.028, 17.845], [3.465, 5.427, 19.851], [1.624, 4.044, 19.442], [6.911, 0.303, 22.061], [3.044, 6.672, 16.278], [6.665, 2.727, 19.197], [10.41, 9.432, 23.527], [1.662, 8.139, 23.158], [5.161, 9.39, 21.577], [1.663, 1.42, 21.771], [8.746, 9.253, 19.318], [10.155, 6.408, 18.156], [5.162, 4.141, 21.576], [6.912, 1.738, 23.587], [6.912, 9.429, 23.533], [5.162, 8.136, 23.16], [0.784, 9.822, 15.523], [8.661, 1.419, 21.77], [3.411, 0.303, 22.062], [2.251, 8.747, 16.461], [1.661, 6.668, 21.769], [4.241, 6.823, 18.113], [10.41, 5.554, 22.062], [5.162, 2.887, 23.16], [9.21, 0.183, 14.518], [4.487, 6.024, 12.524], [6.911, 5.341, 16.665], [4.236, 9.054, 17.246], [8.607, 2.325, 17.923], [7.075, -0.129, 19.866], [4.962, 1.29, 18.077], [3.709, 7.577, 13.303], [5.468, 8.007, 13.895], [10.151, 5.88, 12.961], [8.406, 9.269, 13.575], [8.804, 3.422, 13.963], [9.361, 5.052, 14.336], [1.87, 5.233, 15.787], [5.551, 8.924, 15.636], [3.086, 1.346, 18.084], [6.73, 1.947, 13.993], [2.612, 2.486, 14.662], [1.385, 5.251, 17.854], [4.113, 2.106, 13.633], [5.81, 7.034, 16.563], [6.595, 3.492, 16.388], [6.904, 5.124, 20.028], [1.908, 4.18, 14.132], [6.554, 10.094, 17.268], [8.556, 7.816, 17.793]]}, "run_times": ["melt and quench of 2 cells with the learned potential PET-MAD, 64 runs (170 atoms): 2,083 to 6,668 s each on 4 vCPUs (AMD EPYC, Intel Xeon).", "r²SCAN relaxation, 128 runs (170 atoms): 102 to 1,479 s each on 16 vCPUs (AMD EPYC, Intel Xeon).", "HSE06 single point, 4 runs (170 atoms): 487 to 857 s each on 16 vCPUs (AMD EPYC, Intel Xeon)."]}